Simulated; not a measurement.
{"material": "amorphous Al₆₃Ti₂₅La₁₂ oxide", "family": "amorphous high-κ oxides", "design": {"base": "Al", "second": "La", "second_percent": 12, "third": "Ti", "third_percent": 25, "fourth": null, "fourth_percent": 0, "nitrogen": 0}, "nominal_atomic_percent": {"Al": 24.0, "La": 4.57, "O": 61.9, "Ti": 9.52}, "method": "One cell of this glass, which learned potentials quenched from the melt and DFT then relaxed. One cell's values scatter about the glass's. Springs kept the hot anions from pairing. So fast a quench leaves more disorder than a real glass has, and the composition may really crystallise or unmix. VASP then calculated the cells in r²SCAN+rVV10 at one k-point, without spin. A cell counts as relaxed if no force is over 0.15 eV/Å. A learned potential proposes how the ions follow a strain or a field, and directions in which it slides are pinned. That can leave one cell's modulus a fifth too high. The moduli are Voigt's averages, an upper bound. Neighbours are counted within 1.32 times the cation's usual distance to its three nearest anions, and their means are over the cations. The mean bond length averages each kind of bond's median. The formation energy is from the elements' crystals and molecules, whose runs had their own cutoff and k-meshes, with no correction. The electrons' responses are plain r²SCAN's. The spectrum is of independent electrons on a finer mesh, with the empty bands raised by HSE06's shift. Tauc's line is fitted where α is 30,000 to 200,000 per cm, and no gap is given where it ends well below the cells' lowest transitions. The index is at 633 nm, from ε∞ in a finite field, with that spectrum's dispersion.", "check_against_measurements": {"summary": "Against measurements on dense films and bulk glasses of oxides and oxynitrides, this method's mean error, and its root-mean-square error in a change, were: density 1% low and 5% (45 cases); Young's modulus 18% low and 21% (29 cases); index 1% high and 3% (34 cases); dielectric constant κ 3% low and 37% (76 cases); Tauc gap 13% low and 23% (31 cases, and 1 with no value). Over amorphous materials of all sorts, they were 1% high and 2% for 50 bond lengths, and 1% high and 13% for 53 coordination numbers. No formation energy or thermal conductivity was compared.", "properties": {"density": {"bar": "met", "least_change_taken_as_resolved": "12%"}, "Young's modulus": {"bar": "missed, with an error in a change of 21% (23% among films), against a bar of 11% and 64% for predicting no change", "least_change_taken_as_resolved": "26%"}, "refractive index": {"bar": "missed, with an error in a change of 4.1% among films, against a bar of 3.5% and 19% for predicting no change", "least_change_taken_as_resolved": "7%"}, "dielectric constant κ": {"bar": "missed, with an error in a change of 37% (45% among films), against a bar of 15% and 90% for predicting no change", "least_change_taken_as_resolved": "57%"}, "Tauc gap": {"bar": "missed, with an error in a change of 23%, against a bar of 9% and 39% for predicting no change", "least_change_taken_as_resolved": "26%"}, "mean bond length": {"bar": "missed, with an error in a change of 2.7% among films, against a bar of 2% and 22% for predicting no change", "least_change_taken_as_resolved": "4%"}, "mean coordination number": {"bar": "missed, with an error in a change of 13% (15% among films), against a bar of 10% and 69% for predicting no change", "least_change_taken_as_resolved": "17%"}}}, "atoms_in_the_cell": {"Al": 23, "La": 5, "O": 60, "Ti": 9}, "density_g_per_cm3": 3.953, "youngs_modulus_gpa": 130.206, "mean_coordination": 5.297, "mean_bond_length_angstrom": 1.986, "formation_energy_ev_per_atom": -3.339, "bulk_modulus_gpa": 118.072, "shear_modulus_gpa": 49.463, "failures": [], "structure_from_the_learned_potential": {"cubic_cell_side_angstrom": 10.431, "positions_angstrom": {"Al": [[4.501, 4.771, 6.99], [6.084, 9.77, 9.845], [8.384, 0.489, 7.987], [2.169, 10.397, 4.88], [2.726, 1.727, 0.518], [8.196, 2.618, 3.765], [8.574, 8.642, 1.091], [6.869, 6.639, 6.434], [6.884, 0.396, 2.517], [5.025, 6.918, 9.212], [10.397, 10.11, 9.903], [0.858, 9.213, 7.514], [10.017, 7.071, 7.253], [3.73, 3.57, 2.153], [4.175, 10.068, 2.157], [2.372, 3.488, 4.976], [3.205, 8.833, 0.061], [6.146, 5.117, 0.875], [7.248, 3.314, 6.283], [0.512, 7.199, 9.901], [7.918, 8.141, 8.528], [5.952, 2.239, 0.366], [1.963, 1.309, 8.117]], "La": [[2.029, 6.792, 4.905], [1.919, 4.61, 8.701], [0.518, 4.443, 1.93], [8.512, 4.643, 9.241], [8.839, 9.09, 4.732]], "O": [[9.264, 0.406, 6.386], [1.522, 6.688, 2.678], [9.423, 6.429, 4.531], [6.674, 3.427, 4.565], [5.741, 10.393, 1.138], [5.422, 4.307, 2.243], [8.384, 7.641, 6.724], [6.632, 6.172, 3.67], [4.013, 5.721, 8.367], [9.843, 2.075, 2.819], [3.81, 8.397, 1.742], [7.363, 8.492, 10.278], [1.577, 0.178, 6.594], [3.927, 6.197, 3.517], [1.509, 10.186, 8.988], [6.433, 3.826, 10.124], [2.846, 4.824, 1.251], [3.271, 8.979, 5.209], [2.822, 0.282, 3.21], [3.142, 0.057, 0.626], [2.048, 2.522, 2.013], [0.459, 0.616, 1.012], [7.236, 2.054, 1.663], [10.179, 8.558, 0.347], [1.102, 7.534, 8.222], [5.459, 10.052, 3.474], [6.51, 6.865, 8.229], [9.196, 6.864, 8.925], [2.889, 4.411, 6.379], [0.389, 8.24, 6.025], [9.632, 9.398, 8.335], [0.672, 2.452, 7.403], [2.231, 7.391, 0.064], [5.379, 5.709, 5.832], [1.99, 2.426, 9.574], [7.531, 2.038, 7.516], [4.312, 2.389, 0.975], [7.72, 0.905, 4.01], [0.982, 4.492, 4.474], [7.059, 9.75, 8.23], [5.558, 3.388, 7.06], [6.309, 8.163, 5.509], [9.05, 0.908, 9.673], [0.118, 5.406, 6.864], [5.038, 6.342, 0.422], [0.37, 5.437, 10.188], [7.902, 4.978, 6.54], [0.49, 10.249, 4.107], [8.633, 7.827, 2.611], [1.638, 1.897, 4.801], [9.106, 2.908, 5.414], [3.768, 3.579, 3.938], [5.373, 0.386, 6.227], [9.457, 3.256, 0.427], [8.847, 4.33, 3.345], [7.832, 5.656, 1.107], [8.397, 10.246, 1.737], [5.758, 1.135, 9.411], [4.628, 8.685, 9.418], [3.617, 1.708, 7.708]], "Ti": [[5.384, 1.568, 7.608], [5.104, 9.406, 5.166], [5.388, 4.849, 4.054], [3.166, 6.614, 1.853], [9.077, 1.624, 1.017], [0.045, 1.642, 5.945], [8.183, 6.07, 2.904], [0.994, 1.022, 2.734], [9.672, 4.846, 5.292]]}}, "structure_relaxed_by_dft": {"cubic_cell_side_angstrom": 10.436, "positions_angstrom": {"Al": [[4.503, 4.765, 6.994], [6.088, 9.776, 9.85], [8.383, 0.496, 7.994], [2.174, 10.406, 4.887], [2.735, 1.715, 0.51], [8.195, 2.618, 3.759], [8.566, 8.647, 1.098], [6.874, 6.638, 6.442], [6.879, 0.4, 2.518], [5.035, 6.919, 9.215], [10.392, 10.113, 9.91], [0.861, 9.227, 7.518], [10.027, 7.076, 7.258], [3.739, 3.56, 2.157], [4.181, 10.068, 2.161], [2.379, 3.486, 4.974], [3.218, 8.821, 0.075], [6.15, 5.128, 0.884], [7.252, 3.316, 6.277], [0.51, 7.203, 9.912], [7.936, 8.16, 8.526], [5.961, 2.25, 0.367], [1.961, 1.321, 8.12]], "La": [[2.014, 6.804, 4.9], [1.917, 4.623, 8.695], [0.524, 4.426, 1.932], [8.504, 4.662, 9.247], [8.831, 9.089, 4.747]], "O": [[9.273, 0.413, 6.401], [1.52, 6.696, 2.675], [9.445, 6.439, 4.514], [6.676, 3.426, 4.563], [5.736, 10.395, 1.14], [5.422, 4.313, 2.245], [8.392, 7.638, 6.726], [6.641, 6.16, 3.677], [4.02, 5.724, 8.367], [9.85, 2.083, 2.813], [3.822, 8.391, 1.756], [7.37, 8.503, 10.276], [1.58, 0.182, 6.598], [3.923, 6.188, 3.528], [1.486, 10.212, 8.988], [6.43, 3.84, 10.132], [2.844, 4.817, 1.267], [3.274, 8.99, 5.224], [2.816, 0.259, 3.21], [3.136, 0.043, 0.627], [2.059, 2.504, 2.013], [0.446, 0.621, 1.011], [7.236, 2.064, 1.674], [10.175, 8.56, 0.358], [1.103, 7.549, 8.234], [5.465, 10.063, 3.481], [6.525, 6.864, 8.239], [9.209, 6.871, 8.929], [2.894, 4.407, 6.378], [0.392, 8.249, 6.032], [9.622, 9.389, 8.34], [0.665, 2.456, 7.401], [2.231, 7.385, 0.073], [5.391, 5.703, 5.841], [1.994, 2.436, 9.58], [7.538, 2.044, 7.512], [4.318, 2.381, 0.975], [7.739, 0.897, 4.006], [0.988, 4.483, 4.468], [7.056, 9.76, 8.226], [5.564, 3.385, 7.062], [6.307, 8.16, 5.519], [9.054, 0.911, 9.671], [0.133, 5.419, 6.85], [5.036, 6.347, 0.422], [0.37, 5.439, 10.197], [7.913, 4.985, 6.523], [0.484, 10.269, 4.119], [8.598, 7.858, 2.631], [1.656, 1.893, 4.807], [9.111, 2.912, 5.414], [3.778, 3.564, 3.938], [5.391, 0.407, 6.209], [9.444, 3.258, 0.42], [8.851, 4.337, 3.353], [7.834, 5.672, 1.115], [8.385, 10.264, 1.712], [5.788, 1.141, 9.422], [4.634, 8.682, 9.427], [3.628, 1.696, 7.727]], "Ti": [[5.399, 1.566, 7.617], [5.108, 9.414, 5.17], [5.377, 4.86, 4.06], [3.162, 6.609, 1.854], [9.081, 1.623, 1.018], [0.045, 1.641, 5.938], [8.193, 6.082, 2.909], [0.996, 1.017, 2.735], [9.681, 4.848, 5.283]]}}, "run_times": ["melt and quench on the learned potential PET-MAD-S 1.6 (with VASP's single points, to correct its pressure), 6 runs (97 to 102 atoms): 4,311 to 9,323 s each on 4 vCPUs (AMD EPYC, Intel Xeon).", "r²SCAN+rVV10 relaxation in VASP, 6 runs (97 to 102 atoms): 348 to 1,354 s each on 16 vCPUs (AMD EPYC, Intel Xeon).", "r²SCAN response to a field in VASP, 4 runs (97 to 102 atoms): 957 to 2,316 s each on 16 vCPUs (AMD EPYC, Intel Xeon).", "r²SCAN+rVV10 force constants in VASP, 4 runs (97 to 102 atoms): 688 to 1,110 s each on 16 vCPUs (AMD EPYC, Intel Xeon).", "r²SCAN+rVV10 elastic constants in VASP, 6 runs (97 to 102 atoms): 838 to 1,608 s each on 16 vCPUs (AMD EPYC, Intel Xeon).", "HSE06 levels in VASP, 4 runs (97 to 102 atoms): 227 to 290 s each on 16 vCPUs (AMD EPYC, Intel Xeon).", "r²SCAN optical spectrum in VASP, 4 runs (97 to 102 atoms): 820 to 1,160 s each on 16 vCPUs (AMD EPYC, Intel Xeon)."]}